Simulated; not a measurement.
{"formula": "C12H10CoN6O6", "space_group": "P2_1/c", "property": "magnetic ground state among collinear orders", "method": {"name": "r²SCAN+rVV10", "program": "dft", "known_error": "On insulators without a U in our tests, it told rightly whether a magnet has a net moment or is an antiferromagnet in 124 of 135, missed measured ordered moments by 0.4 μB on average, and gave an order to 9 of 22 that really have none. Its competing phases and elements may have used any of our builds. Put on one zero, their energies agreed within 0.13 meV per atom in nine of ten, but about one magnetic run in fifty ended in another state."}, "notes": ["The moments are spins alone, and a site's is that within a sphere whose radius is about 0.4 of its atom's shortest bond.", "A label such as O3 counts that element's sites, in the structure's order.", "Without a U, the gap in r²SCAN+rVV10 of a compound with moments on an open d shell can be several times too narrow."], "caution": "Some of these results are doubtful; see the notes after them.", "values": {"magnetic_order": "ferromagnetic", "kind_of_order_is_decided_in_this_method": false, "net_moment_μB_per_formula_unit": 3.0, "magnetisation_T": 0.1, "site_moments_μB": {"Co": 2.58, "O3": 0.03}, "list_of_orders": [{"order": "spins opposed in 2/3 of the Co–Co pairs at 7.07 Å", "energy_meV_per_magnetic_atom": -0.2}, {"order": "spins opposed in 1/3 of the Co–Co pairs at 7.07 Å", "energy_meV_per_magnetic_atom": -0.2}, {"order": "spins opposed in all of the Co–Co pairs at 7.07 Å", "energy_meV_per_magnetic_atom": -0.2}, {"order": "parallel spins", "energy_meV_per_magnetic_atom": 0}]}, "structure": {"cell": {"a": 7.071, "b": 9.737, "c": 10.273, "beta": 100.68}, "sites": [["Co", "2a", 0, 0, 0], ["C", "4e", 0.2024, 0.0688, 0.273], ["C", "4e", 0.2615, 0.0258, 0.7955], ["C", "4e", 0.3103, 0.0142, 0.5138], ["C", "4e", 0.3577, 0.0369, 0.3904], ["C", "4e", 0.3622, 0.6402, 0.4217], ["C", "4e", 0.4503, 0.5221, 0.1219], ["O", "4e", 0.0103, 0.2158, 0.9964], ["O", "4e", 0.1054, 0.1764, 0.2776], ["O", "4e", 0.1819, 0.5174, 0.6808], ["N", "4e", 0.238, 0.532, 0.4076], ["N", "4e", 0.3929, 0.5451, 0.2444], ["N", "4e", 0.4598, 0.6525, 0.325], ["H", "4e", 0.0696, 0.2412, 0.4267], ["H", "4e", 0.0775, 0.2395, 0.0845], ["H", "4e", 0.1611, 0.0188, 0.5252], ["H", "4e", 0.1921, 0.1186, 0.7536], ["H", "4e", 0.3776, 0.7103, 0.5043]], "relaxed_in": "r²SCAN+rVV10", "starting_structure": "a measured one from the Crystallography Open Database"}, "ground_state": {"method": "r²SCAN+rVV10", "program": "dft", "energy_above_hull_meV_per_atom": 216}, "notes_on_the_results": {"notes": ["By their coarse meshes of k-points, the list's energies can be several meV off.", "The magnetic order is undecided, since the lowest states are too close to rank with confidence. One of them has opposed spins and no net moment, and the values are for another. The spins lie 7.1 Å or more apart and hardly couple, so they would be paramagnetic at all but the lowest temperatures.", "This is the lowest state found from seven collinear starts. The list's distances and energies, per Co, are from rougher runs with fewer k-points, on the structure relaxed from parallel spins. The differences below zero are too small for those runs to tell, and the lowest had no final run. In the rougher runs, an opposed order at −0.1 meV per Co has a gap in r²SCAN+rVV10 that is 0.09 eV wider than parallel spins'. The list leaves out the state without moments, which lies at +1429."]}}